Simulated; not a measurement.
{"formula": "Hf3ZrO", "space_group": "Cm", "property": "electric field gradients and quadrupole couplings", "method": {"name": "r²SCAN", "program": "dft", "known_error": "In our tests on 74 crystals, 83 quadrupole couplings of various elements lay typically 10% from the measured ones, and within 25% four times in five, though small ones can be far off."}, "notes": ["The gradients are for atoms at rest. Vzz is the tensor's principal value of largest size. A coupling is the size of eQVzz/h, for the isotope's tabulated quadrupole moment Q (Stone, IAEA, INDC(NDS)-0833, 2021). A site's number counts its element's sites in the structure's order.", "Spin–orbit coupling is left out, which can move the gradients at and beside Hf. In our tests it moved some heavy elements' by next to nothing, and Bi's in Bi₂Se₃ by over half."], "caution": "Some of these results are doubtful; see the notes after them.", "values": {"sites": {"Hf1": {"Vzz_1e21_V_per_m2": -7.5, "asymmetry": 0.97, "isotope": "177Hf", "quadrupole_coupling_size_MHz": 611, "highest_NQR_line_MHz": 118}, "Hf2": {"Vzz_1e21_V_per_m2": -11.7, "asymmetry": 0.85, "isotope": "177Hf", "quadrupole_coupling_size_MHz": 950, "highest_NQR_line_MHz": 188}, "Hf3": {"Vzz_1e21_V_per_m2": -8.52, "asymmetry": 0.54, "isotope": "177Hf", "quadrupole_coupling_size_MHz": 694, "highest_NQR_line_MHz": 144}, "Hf4": {"Vzz_1e21_V_per_m2": 15.7, "asymmetry": 0.22, "isotope": "177Hf", "quadrupole_coupling_size_MHz": 1276, "highest_NQR_line_MHz": 272}, "Zr1": {"Vzz_1e21_V_per_m2": 3.82, "asymmetry": 0.96, "isotope": "91Zr", "quadrupole_coupling_size_MHz": 16.2, "highest_NQR_line_MHz": 4.33}, "Zr2": {"Vzz_1e21_V_per_m2": 3.47, "asymmetry": 0.31, "isotope": "91Zr", "quadrupole_coupling_size_MHz": 14.8, "highest_NQR_line_MHz": 4.35}, "O1": {"Vzz_1e21_V_per_m2": -0.71, "asymmetry": 0.14, "Vzz_axis": "along a", "isotope": "17O", "quadrupole_coupling_size_MHz": 0.442, "highest_NQR_line_MHz": 0.132}, "O2": {"Vzz_1e21_V_per_m2": -0.78, "asymmetry": 0.06, "Vzz_axis": "at 58° to its shortest bond (to Hf)", "isotope": "17O", "quadrupole_coupling_size_MHz": 0.483, "highest_NQR_line_MHz": 0.145}}}, "structure": {"cell": {"a": 10.255, "b": 6.443, "c": 5.625, "beta": 89.98}, "sites": [["Hf", "2a", 0, 0, 0], ["Hf", "2a", 0.2465, 0, 0.6654], ["Hf", "4b", 0.248, 0.2492, 0.1669], ["Hf", "4b", 0.4971, 0.25, 0.4879], ["Zr", "2a", 0.4955, 0, 0.9979], ["Zr", "2a", 0.7486, 0, 0.675], ["O", "2a", 0.1178, 0, 0.3368], ["O", "2a", 0.3762, 0, 0.339]], "relaxed_in": "r²SCAN", "starting_structure": "a calculated one from the Alexandria database"}, "ground_state": {"method": "r²SCAN", "program": "dft", "energy_above_hull_meV_per_atom": 59, "magnetic_order": "none"}, "notes_on_the_results": {"notes": ["By Löwdin's projections, O1's p orbital along the axis of Vzz holds 1.65 electrons, and the two across it 1.63 each on average; O2's p orbital along the axis of Vzz holds 1.65 electrons, and the two across it 1.63 each on average. These counts move charge from anions to cations, so they compare only between sites with like neighbours, and to about 0.03 electron. In our tests an imbalance of under 0.2 electron followed the gradient poorly.", "At Hf1, Hf2, Hf3, Hf4, Zr1 and Zr2, a coarser mesh of k-points may change the gradient by up to a quarter, or by 0.04 × 10²¹ V/m² where it is small.", "Where the asymmetry is near 1, Vzz's sign and axis say little."]}, "run_times": {"this_property": ["r²SCAN single point with electric field gradients, 2 runs (10 atoms): 54 s (1,152 k-points) and 1.8 min (2,112 k-points) on 16 vCPUs (AMD EPYC).", "r²SCAN single point (10 atoms, 504 k-points): 37 s on 16 vCPUs (AMD EPYC).", "Together these used 53 vCPU-minutes."]}}